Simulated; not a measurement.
{"formula": "CaZnGa4", "space_group": "Cmcm", "property": "relaxed structure and formation energy", "method": {"name": "r²SCAN", "program": "dft", "known_error": "On alloys and other crystals with few anions or none in our tests, it missed measured formation enthalpies by 0.05 eV per atom and volumes by 1.5% on average. Its competing phases and elements may have used any of our builds. Put on one zero, their energies agreed within 0.13 meV per atom in nine of ten, but about one magnetic run in fifty ended in another state."}, "notes": ["A learned potential took the relaxation's first steps, and DFT finished it. No distortion of lower symmetry was looked for, except any that an order of spins or orbitals brings, so the crystal may be unstable against one.", "The hull is built from a list of measured and predicted phases of these elements, in the same method. Most of those were relaxed by a learned potential and then loosely by DFT, which in a few left the potential's cell as it was.", "The states at the Fermi level are averaged over about 0.1 eV.", "A label such as Ga1 counts that element's sites, in the structure's order.", "The formation energy is relative to fcc Ca, hcp Zn and α-Ga.", "Our list of phases has no other structure of this formula, so none was compared."], "structure": {"cell": {"a": 4.154, "b": 16.178, "c": 6.734}, "sites": [["Ca", "4c", 0, 0.3841, 0.25], ["Zn", "4c", 0, 0.7335, 0.25], ["Ga", "4a", 0, 0, 0], ["Ga", "4c", 0, 0.5703, 0.25], ["Ga", "8f", 0, 0.1719, 0.0567]], "relaxed_in": "r²SCAN", "before_relaxation": {"source": "a calculated one from the Alexandria database", "space_group": "Cmcm", "cell": {"a": 4.261, "b": 16.257, "c": 6.822}, "sites": [["Ca", "4c", 0, 0.3808, 0.25], ["Zn", "4c", 0, 0.7311, 0.25], ["Ga", "4a", 0, 0, 0], ["Ga", "4c", 0, 0.5677, 0.25], ["Ga", "8f", 0, 0.1723, 0.0564]]}}, "values": {"formation_energy_eV_per_atom": -0.259, "energy_above_hull_meV_per_atom": 106, "cohesive_energy_eV_per_atom": 2.74, "band_gap_eV": 0.0, "states_at_fermi_level_per_eV_per_atom": 0.3, "unenhanced_sommerfeld_coefficient_mJ_per_K2_per_mol_of_atoms": 0.71, "density_g_per_cm3": 5.64, "volume_Å3_per_atom": 18.86, "magnetic_order": "none", "dimensions_of_bonding": 3, "is_polar": false, "nearest_neighbours_Å": {"Zn–Ga": 2.57, "Ga–Ga": 2.6, "Ca–Ga": 3.01}, "neighbours": {"Ca": "11 Ga at 3.01 to 3.45 Å and 2 Zn at 3.20 Å", "Zn": "7 Ga (2 at 2.57, 1 at 2.64 and 4 at 2.65 Å) and 2 Ca at 3.20 Å", "Ga1": "6 Ga (2 at 2.81 and 4 at 2.91 Å) and 4 Ca at 3.27 Å", "Ga2": "1 Zn at 2.64 Å, 8 Ga (4 at 2.91 and 4 at 2.95 Å) and 3 Ca (1 at 3.01 and 2 at 3.45 Å) [cuboctahedron]", "Ga3": "3 Zn (1 at 2.57 and 2 at 2.65 Å), 4 Ga (1 at 2.60, 1 at 2.81 and 2 at 2.95 Å) and 2 Ca at 3.07 Å"}, "shortest_distances_of_other_pairs_Å": {"Zn–Zn": 3.99}, "lowest_mixture_of_other_formulas": [{"formula": "CaZnGa3", "space_group": "I-4m2", "share_of_atoms": 0.833, "formation_energy_eV_per_atom": -0.438, "structure_is_from": "Alexandria"}, {"formula": "Ga", "share_of_atoms": 0.167}], "energy_above_that_mixture_meV_per_atom": 106}, "notes_on_the_results": {"notes": ["No moments survive from a start with parallel spins."]}, "run_times": {"relaxation_and_ground_state": ["The learned potential PET-MAD, first guess at the structure, which DFT may not use (12 atoms): 11 s on 4 vCPUs (AMD EPYC).", "r²SCAN single point, 4 runs (12 atoms): from 10 s (160 k-points, light settings) to 24 s (384 k-points) on 4 vCPUs (AMD EPYC), summing to 75 s.", "r²SCAN relaxation, 2 runs (12 atoms): 13 s (162 k-points, 7 steps) and 16 s (384 k-points, 5 steps) on 16 vCPUs (AMD EPYC).", "r²SCAN single point with band energies (12 atoms, 200 k-points, bands at 186 k-points): 16 s on 16 vCPUs (AMD EPYC).", "Together these used 18 vCPU-minutes."]}}